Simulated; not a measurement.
{"material": "amorphous Ta₅₈Y₃₇Hf₅ oxide", "nominal_atomic_percent": {"Hf": 1.61, "O": 67.79, "Ta": 18.68, "Y": 11.92}, "how_its_cells_were_made": "The learned potential PET-MAD-S 1.6 cooled 6 melts of about 100 atoms (starting temperature 4200 to 4500 K) at 93 to 99 K/ps, with its pressure corrected to DFT's, to 45% of their starting temperature, and then to 300 K in a few ps. VASP, in r²SCAN+rVV10 without spin, then relaxed each glass's atoms and volume at 0 K. Springs kept the hot anions from pairing. So fast a quench leaves more disorder than a real glass has, and the composition may really crystallise or unmix.", "cell": "Number 1 of 6. One cell's values scatter about the glass's.", "atoms_in_the_cell": {"Hf": 2, "O": 67, "Ta": 18, "Y": 12}, "structure": {"method": "A learned potential's quench, last relaxed in r²SCAN+rVV10 by our DFT code.", "cubic_cell_side_angstrom": 10.957, "positions_angstrom": {"Hf": [[1.76, 0.6, 7.34], [7.17, 5.64, 8.89]], "O": [[4.98, 3.09, 5.0], [3.13, 0.74, 3.05], [10.25, 6.77, 0.56], [2.9, 0.46, 0.32], [2.8, 0.61, 5.54], [5.16, 10.76, 0.21], [0.59, 4.73, 9.6], [2.99, 5.65, 2.25], [3.83, 9.08, 3.33], [8.78, 7.65, 5.43], [0.36, 4.82, 2.0], [0.88, 2.24, 6.39], [9.97, 0.7, 9.94], [0.05, 10.25, 1.63], [1.54, 7.6, 2.48], [8.19, 0.86, 8.06], [6.0, 10.08, 5.61], [7.68, 2.22, 5.26], [5.67, 10.38, 8.71], [5.89, 8.69, 1.52], [1.36, 2.09, 8.93], [10.12, 3.31, 4.01], [8.64, 4.83, 5.72], [5.69, 10.87, 2.86], [2.95, 9.07, 1.01], [4.43, 2.42, 10.39], [1.71, 10.36, 9.23], [8.11, 9.71, 10.36], [3.57, 0.94, 8.29], [8.31, 9.62, 2.75], [2.14, 4.44, 4.43], [6.44, 4.38, 7.33], [3.61, 8.86, 9.04], [4.38, 6.99, 0.32], [4.99, 2.69, 2.2], [8.27, 9.4, 7.46], [2.68, 3.96, 7.25], [4.44, 5.57, 5.63], [7.2, 1.87, 0.36], [8.77, 6.36, 7.91], [6.49, 3.86, 9.72], [8.9, 4.24, 1.63], [1.82, 7.41, 9.91], [5.09, 6.87, 3.04], [2.68, 6.9, 7.63], [10.36, 2.91, 0.17], [2.16, 9.5, 6.84], [5.86, 4.96, 1.25], [7.69, 7.03, 2.53], [0.0, 7.93, 6.97], [9.05, 1.15, 2.27], [0.5, 5.23, 6.76], [2.16, 6.99, 4.87], [10.67, 8.89, 9.38], [10.94, 0.81, 4.25], [0.89, 2.15, 2.08], [8.81, 10.64, 5.09], [8.84, 4.76, 9.91], [7.3, 6.82, 10.54], [9.89, 3.13, 7.84], [5.75, 1.51, 6.94], [10.64, 6.16, 4.37], [6.75, 4.78, 4.01], [5.51, 6.8, 8.59], [10.65, 10.69, 7.14], [3.72, 4.95, 9.43], [10.84, 9.18, 4.38]], "Ta": [[3.86, 10.62, 9.66], [3.57, 7.49, 2.04], [2.74, 5.6, 6.15], [9.93, 10.52, 3.16], [3.97, 10.59, 1.82], [1.24, 5.82, 3.34], [6.63, 10.87, 7.26], [9.78, 6.16, 6.38], [0.75, 3.64, 8.01], [9.26, 10.17, 9.05], [3.84, 6.74, 9.37], [6.7, 3.74, 5.57], [9.67, 9.24, 6.03], [10.28, 4.98, 0.08], [5.74, 3.08, 0.52], [10.06, 2.77, 2.24], [6.42, 6.84, 1.18], [1.45, 8.52, 8.37]], "Y": [[7.21, 10.73, 1.12], [9.67, 1.71, 5.98], [8.77, 5.41, 3.47], [4.67, 4.61, 3.31], [0.9, 1.21, 10.95], [4.58, 3.16, 8.36], [6.43, 8.77, 3.71], [0.63, 8.42, 0.54], [2.08, 9.22, 4.7], [8.59, 2.53, 9.64], [1.68, 2.13, 4.21], [4.9, 0.93, 4.71]]}}, "density": {"method": "The volume that VASP's r²SCAN+rVV10 gave after the learned potential's quench.", "known_error": "It was 4% from the measured density (root mean square) in 45 oxide glasses and dense films.", "g_per_cm3": 7.26}, "thermal_conductivity": {"method": "Calculated by the harmonic theory of Allen and Feldman, in r²SCAN+rVV10 without spin, by our plane-wave PAW DFT code. That relaxed the cell's atoms again at its volume, to 0.003 eV/Å, and found its force constants by perturbation theory, at 500 eV and Γ. They were interpolated to 4×4×4 wavevectors, with the long-ranged forces of the Born charges. A mode's diffusivity sums its couplings to the others by the heat flux, and we gave that sum's delta function a Gaussian's standard deviation of 1.1 meV, which is four spacings of the lower half of the modes. The modes have Bose–Einstein statistics, and the structure is frozen at every temperature. Anharmonicity, the long free paths of sound waves, any electrons' heat and a film's interfaces are left out.", "known_error": "It usually reads low, and it failed its check on films. For about 55 bulk oxide glasses at room temperature, it gave a median 0.8 of the measured value, and 0.65 to 1.1 for eight in ten. About a quarter of those were measured as diffusivities, which we multiplied by our own heat capacities. For 19 oxide and nitride films the median was 0.8 too, but that range was 0.5 to 1.6, and it predicted the changes between one laboratory's films no better than assuming none. In–Zn and In–Ga–Zn oxides read 0.45 to 0.75, and no oxide of Hf or Zr could be checked. Other temperatures are nearly unchecked, and the cold values can be much lower still, as Si₃N₄'s was at 100 K.", "cautions": ["Some of these results are doubtful; see the notes after them."], "at_300_k_w_per_m_k": 0.744, "along_x_y_and_z_at_300_k_w_per_m_k": [0.697, 0.736, 0.799], "by_temperature_w_per_m_k": {"100 K": 0.384, "150 K": 0.521, "200 K": 0.62, "250 K": 0.692, "300 K": 0.744, "400 K": 0.81, "500 K": 0.847, "600 K": 0.869}, "notes_on_the_results": {"cautions": ["In this cell, some interpolated modes away from Γ are imaginary, and are left out."]}}, "dielectric_response": {"method": "Perturbation theory in r²SCAN+rVV10 by our DFT code, on a shifted 2×2×2 mesh, with the ions' part from the harmonic modes at Γ. One soft mode can dominate that part in a cell.", "known_error": "These weren't themselves checked against measurements. In 356 oxide cells both constants were a median 2% above those of a method in VASP, whose static constant erred by about 25% against measured oxides. That one was 1.6 to 1.8 times too high for five of nine films with much La or Zr, and only 0.4 to 0.6 of the four highest measured constants, those of Nb₂O₅, SrTa₂O₆, LaLuO₃ and a bismuth borate.", "electronic_dielectric_constant": 4.16, "static_dielectric_constant": 17.5, "mean_born_charges_e": {"Hf": 5.25, "O": -2.37, "Ta": 5.58, "Y": 4.0}}, "run_times": ["r²SCAN+rVV10 relaxation, perturbation theory with a field and Allen–Feldman sums in our DFT code (99 atoms): 566 s on 16 vCPUs (AMD EPYC)."]}